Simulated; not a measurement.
{"formula": "YCu2", "space_group": "Imma", "property": "dilute substitutional solute", "of": {"solute": "Sb"}, "method": {"name": "r²SCAN supercell, relaxed in a fixed cell and corrected for its strain", "program": "dft", "known_error": "In pure non-magnetic metals, plain r²SCAN missed 22 measured heats of solution by 0.13 eV on average and up to 0.5, 32 changes of volume by 0.6 Å³ and up to 3.8, with transition metals' the worst, and 18 bindings with a vacancy by 0.07 eV and up to 0.2, and all three heats at saturation were 0.3 to 0.7 eV too high; no compound was checked."}, "notes": ["One atom of Sb took the place of one of Cu or Y in a supercell of 48 atoms that repeats every 10.0 Å, and the atoms were relaxed in the fixed cell. Each of two unlike sites was calculated."], "caution": "The crystal's structure or ground state is in some doubt; see the notes after the results.", "values": {"replaces": "Cu", "heat_of_solution_from_its_element_eV": -1.45, "chemical_potential_of_the_replaced_atom_for_that_heat_from_its_element_eV": -0.25, "heat_of_solution_at_saturation_eV": 1.0, "change_of_volume_Å3_per_solute_atom": 12.3}, "structure": {"cell": {"a": 4.257, "b": 6.857, "c": 7.256}, "sites": [["Y", "4e", 0, 0.25, 0.0429], ["Cu", "8h", 0, 0.0522, 0.665]], "relaxed_in": "r²SCAN", "starting_structure": "a measured one from the Crystallography Open Database"}, "ground_state": {"method": "r²SCAN", "program": "dft", "energy_above_hull_meV_per_atom": 0, "magnetic_order": "none"}, "notes_on_the_results": {"notes": ["Its heat of solution on Cu is −1.45 eV, counted from rhombohedral Sb (space group R-3m), so dissolving it gives off heat. That is for the growth of the host that favours the solute most, with a chemical potential, counted from the element at 0 K, of −0.25 eV for Cu, in equilibrium with solid YCu from the Materials Project. The heat would be 0.17 eV on Y, in the growth that favours each. So those differences needn't be site preferences. The Sb prefers the site of Cu to that of Y by 1.84 eV where the host is grown poorest in Cu, and the site of Cu to that of Y by 1.51 eV where it is poorest in Y. At saturation the heat on Cu is 1.00 eV, with chemical potentials, counted from the elements at 0 K, of −2.35 eV for Sb and −0.14 eV for Cu, in equilibrium with solid YCu₅ from the Materials Project and solid YSb from the Materials Project. The higher the heat at saturation, the less dissolves.", "With the Sb on Cu, relaxing moves the nearest atoms: 4 Cu by up to 0.17 Å outwards; 2 Y by 0.12 Å outwards. The Sb ends 0.05 Å off the site, and as nearest neighbours has 4 Cu at 2.56 to 2.74 Å and 2 Y at 3.05 Å. By the cell's stress and the host's bulk modulus, each atom of Sb would swell the crystal by 12.3 Å³, or 70% of a mean atom's volume. For the fixed cell's strain, 0.03 eV has been taken off its energy there. For a large misfit, larger cells changed the heats by up to 0.2 eV in our three tests, and may change them by more. This state has no moments, and no run started with one on the solute.", "On Y the Sb would change the volume by −5.9 Å³, and has 12 Cu at 2.86 to 3.15 Å and 2 Y at 3.39 Å.", "No site between the atoms was calculated. Each cell was relaxed again after the Sb had been pushed 0.3 Å off its place, so that no symmetry could hold it. That gained no more than 0.02 eV. A lower form may still have been missed. Zero-point motion and the entropy of vibrations are left out.", "The remaining notes are on the crystal's structure and ground state.", "Learned potentials relaxed some other structures of this formula and put them higher, and DFT didn't calculate them, so one may still be lower."]}, "run_times": {"this_property": ["Choice of a supercell: 3 s on 16 vCPUs (AMD EPYC).", "r²SCAN single point (6 atoms, 1,728 k-points): 2.3 min on 4 vCPUs (Intel Xeon 6975P-C).", "r²SCAN single point, 6 runs: from 34 s (6 atoms, 1,728 k-points) to 3.2 min (48 atoms, 6×6×6 k-mesh) on 16 vCPUs, summing to 8.6 min.", "r²SCAN relaxation in a fixed cell, 6 runs (48 atoms, 16 k-points): from 26 s (4 steps) to 61 s (5 steps) on 16 vCPUs (AMD EPYC), summing to 4.5 min.", "Together these used 3.6 vCPU-hours.", "Its runs, timed or not, include those on the perfect crystal, but not any shared ones behind its elements' energies and its competing phases."]}}